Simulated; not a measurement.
{"formula": "TlCdTeCl", "space_group": "P3m1", "property": "spin–orbit splittings at the band edges", "method": {"name": "r²SCAN with spin–orbit coupling", "program": "dft", "known_error": "In our tests on 11 semiconductors with no atom heavier than tellurium, r²SCAN's split-off energies were typically 5% under the measured ones (in Carrier and Wei, arXiv:cond-mat/0403409), while its gaps are usually too narrow, and its spin splittings have had only one test against measurement (Sakano et al., arXiv:1205.3005)."}, "notes": ["The bands, and so the gap, were made self-consistent with spin–orbit coupling, with no atom moved.", "Coordinates of k are in the reciprocal axes of the conventional cell.", "The remaining notes are on the crystal's structure and ground state.", "Without spin–orbit coupling, the gap in r²SCAN+rVV10 of a halide of Tl or Pb is typically about 10% too narrow.", "With spin–orbit coupling a gap in r²SCAN+rVV10 is usually too narrow, so it needn't be nearer the real one than the gap without."], "structure": {"cell": {"a": 4.585, "c": 7.486}, "sites": [["Tl", "1a", 0, 0, 0], ["Cd", "1b", "1/3", "2/3", 0.4475], ["Te", "1c", "2/3", "1/3", 0.318], ["Cl", "1b", "1/3", "2/3", 0.7881]], "relaxed_in": "r²SCAN+rVV10", "starting_structure": "a calculated one from the Alexandria database"}, "values": {"r²SCAN_gap_without_the_coupling_eV": 2.12, "r²SCAN_gap_with_the_coupling_eV": 1.87, "valence_top_at": "near k = (0.02, 0.02, 0.5)", "conduction_bottom_at": "near k = (0.01, 0, 0.5)", "valence_spin_splitting_meV": 17, "valence_spin_splitting_coefficient_α_eV_Å": "under 0.05", "conduction_spin_splitting_meV": 22, "conduction_spin_splitting_coefficient_α_eV_Å": 0.69}, "ground_state": {"method": "r²SCAN+rVV10", "program": "dft", "energy_above_hull_meV_per_atom": 63, "magnetic_order": "none"}, "notes_on_the_results": {"notes": ["Without the coupling, neither edge is a threefold level that lies clear of the other bands, so no split-off energy is given.", "Spins at the valence edge: the band's two branches lie 17 meV apart. The edge lies 0.057 Å⁻¹ from A, where time reversal makes them meet, and under 1 meV higher than the band there. Near A they have no splitting that is linear in k, or one with a coefficient under 0.05 eV Å.", "Spins at the conduction edge: the band's two branches lie 22 meV apart. The edge lies 0.016 Å⁻¹ from A, where time reversal makes them meet, and 4.4 meV lower than the band there. Near A they part by 2αk, with a linear coefficient α of 0.69 eV Å across [0 0 1] and next to nothing along it. The spins circle round the point at right angles to k, in Rashba's pattern. Their component along any one axis makes up at most 50% of their squared length, with each direction of k weighted by its splitting squared. Rashba's pattern makes up 100% of the spins' squared length, with the same weights."]}, "run_times": {"this_property": ["r²SCAN single point, 2 runs (4 atoms): 10 s (75 k-points) and 18 s (320 k-points) on 4 vCPUs (Intel Xeon).", "r²SCAN single point with band energies, 3 runs (4 atoms, 75 k-points): from 4 s (bands at 18 k-points) to 12 s (bands at 11 k-points) on 4 vCPUs (Intel Xeon), summing to 22 s.", "r²SCAN+SOC single point with band energies (4 atoms, 75 k-points, with a search for the band edges over many further k-points): 14 s on 16 vCPUs (Intel Xeon).", "Together these used 7.1 vCPU-minutes."]}}